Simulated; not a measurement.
{"formula": "La4FeSb2S10", "space_group": "Pbcm", "property": "vacancy", "of": {"defect": "Sb vacancy", "site": ["Sb", "4d", 0.0366, 0.9566, 0.25], "charge": 0}, "method": {"name": "r²SCAN supercell, relaxed in a fixed cell", "program": "dft", "known_error": "In 25 pure metals the vacancy's energy was 0.3 eV from the measured one on average and up to 1.1 eV off, and five vacancies other than O's in compounds with a gap were 0.2 to 1.1 eV too low; no alloy or metallic compound was checked, and of magnetic compounds only two oxides, whose O vacancies were 0.3 and 0.9 eV too high."}, "notes": ["It is in an antiferromagnetic supercell of 136 atoms that repeats every 15.4 Å.", "In the compound the chemical potential of Sb is at most its element's, and wherever it is lower, the vacancy costs less by as much.", "This functional tends to spread holes that may really be localised, with a distortion and a deep level, and no starting structure was made to localise a single one.", "Only the neutral defect was calculated, though in a crystal with a gap a charged one may cost less.", "An element's sites are numbered in the order in which the structure lists them.", "The values leave out spin–orbit coupling.", "The remaining notes are on the crystal's structure and ground state.", "r²SCAN can choose the wrong magnetic order, or give one to a crystal that really has none."], "caution": "Some of these results are doubtful; see the notes after them.", "values": {"formation_energy_with_its_atom_put_in_its_element_eV": 0.54, "the_same_with_no_atom_moved_eV": 2.28, "element_as": "rhombohedral Sb (space group R-3m)", "change_of_net_moment_muB": 0.8}, "structure": {"cell": {"a": 15.109, "b": 7.679, "c": 13.352}, "sites": [["La", "4c", 0.1245, 0.25, 0], ["La", "4c", 0.6256, 0.25, 0], ["La", "4d", 0.1907, 0.618, 0.25], ["La", "4d", 0.4376, 0.3773, 0.25], ["Fe", "4c", 0.3767, 0.25, 0], ["Sb", "4d", 0.0366, 0.9566, 0.25], ["Sb", "4d", 0.2841, 0.0455, 0.25], ["S", "4d", 0.1265, 0.2354, 0.25], ["S", "4d", 0.3739, 0.7598, 0.25], ["S", "8e", 0.0441, 0.5744, 0.1049], ["S", "8e", 0.2088, 0.588, 0.605], ["S", "8e", 0.2914, 0.0768, 0.6012], ["S", "8e", 0.4639, 0.0884, 0.1045]], "relaxed_in": "r²SCAN", "starting_structure": "a measured one from the Crystallography Open Database"}, "ground_state": {"method": "r²SCAN", "program": "dft", "energy_above_hull_meV_per_atom": 0, "magnetic_order": "antiferromagnetic"}, "notes_on_the_results": {"notes": ["Of the sites that DFT relaxed, the cheapest is Sb1. In the unrelaxed cell, electrons or holes crowd the bands, for which our own rough estimate has taken 0.54 eV off. Without such corrections, relaxing gains 2.17 eV.", "Relaxing moves the nearest atoms: 3 S by 0.12 Å outwards. The distances that shorten by 0.4 Å or more, to under 3.6 Å, are 2 La–S from 3.20 to 2.79 Å.", "The crystal's gap in r²SCAN is 0.39 eV, and the vacancy leaves 7.0 holes in the valence band or near it. Electrons or holes crowd the band of so small a cell, and an estimate of that, 0.12 eV, has been taken off the energy. Even so, the vacancy's energy can lie 0.5 eV from a lone one's.", "The vacancy is set against the supercell relaxed without it, which lies 0.17 eV under the undistorted crystal. A learned potential (PET-OMat) gave DFT its first guesses. It finds the crystal itself ready to distort, as DFT does, so it didn't look for other minima, and one may be lower. 12 further starting structures for DFT had a new bond between two of the vacancy's anions, or one anion moved into the empty site. One of the first kind gave the lowest form, though those anions moved apart again. Its lead over the other forms may include the crystal's own gain. Also relaxed: Sb1 from its first guess, 0.07 eV higher (its largest move is La's 0.47 Å and its shortest new contact is La–S at 2.78 Å); Sb2 from a starting structure with bonded anions, 0.08 eV higher (its largest move is La's 0.37 Å); Sb2 from its first guess, 0.12 eV higher (its largest move is La's 0.38 Å); Sb2 from a starting structure with bonded anions, 0.88 eV higher; Sb1 from a starting structure with bonded anions, 1.20 eV higher; Sb2 from a starting structure with bonded anions, 1.77 eV higher; Sb1 from a starting structure with an anion in the empty site, 2.35 eV higher; Sb2 from a starting structure with an anion in the empty site, 2.50 eV higher.", "The remaining notes are on the crystal's structure and ground state.", "The ground state's band edges weren't searched for again with spin–orbit coupling, so its gap with that may be too wide.", "Without a U, the gap in r²SCAN of a compound with moments on an open d shell can be several times too narrow."]}, "run_times": {"this_property": ["The learned potential PET-OMat, relaxations of a supercell with a vacancy (135 atoms, 2 defect positions): 84 s on 16 vCPUs (AMD EPYC).", "r²SCAN relaxation in a fixed cell, 17 runs (4 k-points, spin-polarised): from 4.8 min (135 atoms, 7 steps) to 36 min (135 atoms, 28 steps) on 16 vCPUs, summing to 4.1 h.", "r²SCAN single point, 21 runs (spin-polarised): from 74 s (68 atoms, 8 k-points) to 12 min (135 atoms, 3×3×3 k-mesh) on 16 vCPUs, summing to 80 min.", "r²SCAN single point, 3 runs (3×3×3 k-mesh, spin-polarised): from 8.6 min (135 atoms) to 14 min (136 atoms) on 32 vCPUs (AMD EPYC), summing to 33 min.", "Together these used 105 vCPU-hours.", "Its runs, timed or not, include those on the perfect crystal, but not any shared ones behind its element's energy."]}}